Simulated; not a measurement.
{"formula": "HfTaO3N", "space_group": "P2_1", "property": "elastic stiffness", "method": {"name": "r²SCAN, from the stresses under strains of about 1% with the atoms relaxed, at 0 K", "program": "dft", "known_error": "In our tests of r²SCAN on semiconductors and insulators without moments, the bulk modulus was typically 6% from the measured one (167 crystals), and the shear modulus 4%, mostly too high (57)."}, "notes": ["The constants are the independent ones, in Voigt's notation, with x along a and y in the plane of a and b.", "The first three moduli are a polycrystal's, as Hill's means of Reuss's and Voigt's bounds, and they give the sound speeds and the Debye temperature. The hydrostatic bulk modulus is a single crystal's, in the limit of zero pressure. The minimum conductivity is Cahill's estimate of what vibrations alone would carry in the same solid fully disordered, at high temperature, and isn't the crystal's.", "An elastically stable crystal can still have unstable vibrations.", "The values leave out spin–orbit coupling.", "The remaining notes are on the crystal's structure and ground state.", "In a wide-gap oxide of Ti, V, Nb, Ta, Mo or W, the gap in r²SCAN is typically 0 to 15% below the measured edge of absorption, by our tests."], "structure": {"cell": {"a": 5.043, "b": 5.09, "c": 5.278, "beta": 99.14}, "sites": [["Hf", "2a", 0.2181, 0, 0.0359], ["Ta", "2a", 0.2123, 0.5919, 0.5368], ["O", "2a", 0.0537, 0.292, 0.7713], ["O", "2a", 0.4258, 0.6969, 0.8948], ["O", "2a", 0.4415, 0.844, 0.3979], ["N", "2a", 0.0519, 0.3045, 0.2906]], "relaxed_in": "r²SCAN", "starting_structure": "a calculated one from the Materials Project"}, "values": {"bulk_modulus_GPa": 241, "shear_modulus_GPa": 119, "young_modulus_GPa": 306, "poisson_ratio": 0.29, "elastically_stable": true, "elastic_constants_GPa": {"C11": 390, "C12": 170, "C13": 130, "C22": 475, "C23": 163, "C33": 402, "C44": 96.3, "C55": 105, "C66": 144, "C15": 44.9, "C25": -3.2, "C35": -15.0, "C46": -5.9}, "density_g_per_cm3": 10.5, "hydrostatic_bulk_modulus_GPa": 239, "bulk_modulus_bounds_GPa": [239, 244], "shear_modulus_bounds_GPa": [115, 123], "universal_anisotropy_index": 0.34, "bulk_over_shear_modulus": 2.03, "young_moduli_along_x_y_z_GPa": [291, 368, 324], "linear_compressibilities_along_x_y_z_per_TPa": [1.68, 0.98, 1.53], "longitudinal_sound_speed_km_per_s": 6.18, "transverse_sound_speed_km_per_s": 3.37, "mean_sound_speed_km_per_s": 3.76, "debye_temperature_K": 501, "minimum_lattice_thermal_conductivity_W_per_m_K": 1.4}, "ground_state": {"method": "r²SCAN", "program": "dft", "energy_above_hull_meV_per_atom": 52, "magnetic_order": "none"}, "run_times": {"this_property": ["r²SCAN relaxation in a fixed cell for the elastic constants, 9 runs (12 atoms, 126 k-points): from 13 s (3 steps) to 34 s (5 steps) on 16 vCPUs (Intel Xeon), summing to 3.9 min."]}}